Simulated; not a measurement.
{"formula": "LaYMn2Si2C", "space_group": "Cm", "property": "plasma frequency and Fermi velocity", "method": {"name": "r²SCAN", "program": "The DFT code and BoltzTraP2 26.3.1", "known_error": "In our tests on 28 metals, its plasma frequencies missed the measured ones by 13% in the median and were mostly too high, most of all in the magnets Fe and FeSn, at 1.7 and 2.6 times the measured."}, "notes": ["BoltzTraP2 interpolated the bands from 3449 irreducible k-points. The sums over the Fermi surface are at 300 K, without spin–orbit coupling. The plasma frequency is Drude's, unscreened. All electrons are taken to have one mean free path λ, which isn't calculated. Correlations that make electrons heavier are left out.", "These are the figures of the magnetic order that is given, and can change much with that order.", "The remaining notes are on the crystal's structure and ground state.", "r²SCAN can give a metal moments that are too large, or that the real one lacks, and can choose the wrong order."], "caution": "Some of these results are doubtful; see the notes after them.", "structure": {"cell": {"a": 11.115, "b": 4.036, "c": 7.163, "beta": 129.49}, "sites": [["La", "2a", 0, 0, 0], ["Y", "2a", 0.1315, 0, 0.5821], ["Mn", "2a", 0.3676, 0, 0.2101], ["Mn", "2a", 0.7712, 0, 0.381], ["Si", "2a", 0.4243, 0, 0.6033], ["Si", "2a", 0.7092, 0, -0.0236], ["C", "2a", 0.5742, 0, 0.3118]], "relaxed_in": "r²SCAN", "starting_structure": "a calculated one from the Open Quantum Materials Database"}, "values": {"plasma_frequency_eV": 0.9, "rms_fermi_velocity_1e5_m_per_s": 1.71, "resistivity_times_mean_free_path_1e-16_ohm_m2": 115, "lowest_plasma_frequency_eV": 0.8, "highest_plasma_frequency_eV": 1.01, "resistivity_times_mean_free_path_along_best_axis_1e-16_ohm_m2": 102, "resistivity_times_mean_free_path_along_worst_axis_1e-16_ohm_m2": 142, "spin_polarisation_of_current_percent": 9}, "ground_state": {"method": "r²SCAN", "program": "dft", "energy_above_hull_meV_per_atom": 25, "magnetic_order": "ferrimagnetic"}, "notes_on_the_results": {"notes": ["The plasma frequency is 1.01 eV at 14° from c, 0.88 along b and 0.80 at 14° from the normal to the bc plane, with a root mean square of 0.90.", "The resistivity times λ is 102 × 10⁻¹⁶ Ω m² at 15° from c, 108 along b and 142 at 15° from the normal to the bc plane, with a harmonic mean of 115.", "The mean plasma frequency is 0.66 eV for the spin of the positive moments and 0.61 eV for the spin of the negative moments, which add in squares. In these sums the two spins have 0.09 and 0.10 states per eV and atom, with root-mean-square velocities of 1.85 and 1.59 × 10⁵ m/s. With one relaxation time, the current's spin polarisation is 9%, in favour of the spin of the positive moments.", "In this method it has few carriers, whose number rests on a slight overlap of the bands, so these figures are only rough.", "The remaining notes are on the crystal's structure and ground state.", "Its opposed Mn moments are equal, as in an antiferromagnet, and it counts as ferrimagnetic only because no symmetry relates their sites."]}, "run_times": {"this_property": ["r²SCAN single point with band energies, 9 runs (7 atoms, 720 k-points, spin-polarised): from 30 s (bands at 457 k-points) to 53 s (bands at 1,150 k-points) on 16 vCPUs (AMD EPYC), summing to 6.1 min.", "BoltzTraP2, band interpolation and Boltzmann transport, 3 runs (7 atoms, 6 bands): from 3 s (163 irreducible k-points) to 8 s (1,224 irreducible k-points) on 4 vCPUs (AMD EPYC), summing to 15 s.", "BoltzTraP2, band interpolation and Boltzmann transport (7 atoms, 6 bands, 3,449 irreducible k-points): 27 s on 32 vCPUs (AMD EPYC).", "Together these used 1.9 vCPU-hours."]}}